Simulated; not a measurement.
{"formula": "Ba3Fe2WO9", "space_group": "P6_3mc", "property": "phonon spectrum", "method": {"name": "harmonic phonons by finite displacements in r²SCAN+U", "program": "The DFT code for the forces and phonopy 4.13 for the interpolation, with our own scripts for the force constants and sums", "known_error": "In our tests of r²SCAN on magnetic insulators, mostly with a U, the highest optical frequency at Γ, without any longitudinal shift, was typically 1% from the measured one and at worst 35% (17 crystals), and the entropy, which lacks the spins' part, up to 22% too low (4)."}, "notes": ["The force constants are from frozen waves at 4 distinct wavevectors, on a superlattice that is at least 11 Å across.", "The LO–TO splitting is from Born charges and ε∞ found by perturbation theory with PBEsol+U, on the crystal as relaxed in PBEsol+U, with a U of 3.5 eV on Fe and 6.2 eV on W, so the longitudinal modes and the highest frequency are less sure than the rest.", "The sums over the modes are given whether or not the crystal survives to each temperature, and leave out anharmonicity, thermal expansion and the spins' part.", "An instability between the calculated wavevectors could be missed, as could a weak one to a uniform strain.", "The Debye temperature is that of a Debye spectrum with the same mean frequency, and can lie far from the usual one, which rests on the sound waves.", "The dispersion's lines are in the reciprocal axes of the conventional cell, and run from Γ up to the wave that doubles the primitive cell. A point with * is interpolated, which is least sure for the lowest branches, and can make a real mode imaginary. At ζ = 0 the longitudinal modes have their shift for that direction.", "The values leave out spin–orbit coupling.", "The remaining notes are on the crystal's structure and ground state.", "In our tests on oxides, the gap in r²SCAN with a U missed measured ones by 0.5 eV on average, and was about as often too wide as too narrow.", "r²SCAN+U can choose the wrong magnetic order, or give one to a crystal that really has none."], "structure": {"cell": {"a": 5.778, "c": 14.167}, "sites": [["Ba", "2a", 0, 0, 0], ["Ba", "2b", "1/3", "2/3", 0.147], ["Ba", "2b", "1/3", "2/3", 0.8361], ["Fe", "2a", 0, 0, 0.2389], ["Fe", "2b", "1/3", "2/3", 0.6036], ["W", "2b", "1/3", "2/3", 0.4048], ["O", "6c", 0.1652, 0.8348, 0.6677], ["O", "6c", 0.1724, 0.8276, 0.3333], ["O", "6c", 0.484, 0.516, 0.4922]], "relaxed_in": "r²SCAN+U (U = 2.5 eV on Fe and 3 eV on W)", "starting_structure": "a calculated one from the Materials Project"}, "values": {"has_imaginary_modes": false, "highest_frequency_cm-1": 805, "optical_frequencies_at_gamma_cm-1": [52, 52, 57, 57, 79, 79, 82, 91, 99, 102, 109, 109, 112, 112, 114, 115, 115, 119, 119, 131, 131, 131, 131, 133, 133, 135, 149, 149, 155, 157, 158, 158, 196, 196, 196, 199, 221, 221, 226, 233, 241, 247, 255, 255, 269, 269, 288, 288, 291, 291, 310, 317, 319, 319, 319, 319, 350, 350, 356, 356, 398, 409, 424, 426, 426, 427, 427, 467, 504, 529, 529, 533, 533, 545, 545, 549, 549, 594, 594, 594, 594, 606, 693, 729, 734, 802, 805], "frequencies_at_zone_boundary_cm-1": {"A": [30, 30, 30, 30, 68, 68, 72, 72, 72, 72, 90, 90, 102, 102, 112, 112, 112, 112, 126, 126, 126, 126, 127, 127, 130, 130, 132, 132, 132, 132, 147, 147, 147, 147, 185, 185, 214, 214, 214, 214, 218, 218, 238, 238, 261, 261, 261, 261, 288, 288, 288, 288, 314, 314, 320, 320, 320, 320, 353, 353, 353, 353, 402, 402, 423, 423, 427, 427, 427, 427, 503, 503, 531, 531, 531, 531, 547, 547, 547, 547, 594, 594, 594, 594, 694, 694, 732, 732, 805, 805], "M": [69, 70, 70, 72, 81, 83, 86, 86, 89, 89, 90, 93, 95, 99, 102, 104, 114, 119, 119, 126, 129, 132, 136, 137, 139, 145, 154, 157, 158, 169, 175, 188, 198, 206, 208, 211, 213, 219, 230, 238, 243, 245, 245, 254, 254, 259, 268, 271, 279, 288, 289, 293, 299, 299, 308, 317, 330, 333, 343, 346, 357, 367, 391, 400, 415, 416, 417, 420, 439, 442, 463, 465, 526, 527, 547, 548, 555, 558, 585, 592, 592, 593, 599, 606, 676, 679, 736, 744, 788, 790], "L": [71, 71, 72, 72, 79, 79, 87, 87, 87, 87, 92, 92, 97, 97, 104, 104, 114, 114, 127, 127, 133, 133, 134, 134, 139, 139, 157, 157, 161, 161, 189, 189, 201, 201, 201, 201, 208, 208, 235, 235, 248, 248, 255, 255, 258, 258, 277, 277, 278, 278, 291, 291, 299, 299, 314, 314, 321, 321, 350, 350, 363, 363, 394, 394, 416, 416, 419, 419, 441, 441, 464, 464, 527, 527, 548, 548, 557, 557, 587, 587, 592, 592, 604, 604, 677, 677, 740, 740, 789, 789]}, "dispersion_cm-1": {"(ζ, 0, 0)": {"ζ = 0": [0, 0, 0, 52, 52, 57, 57, 79, 81, 82, 91, 99, 102, 109, 109, 112, 112, 114, 115, 115, 119, 119, 131, 131, 131, 133, 133, 135, 149, 149, 155, 157, 158, 158, 158, 195, 195, 196, 199, 221, 221, 226, 233, 241, 247, 255, 269, 269, 285, 288, 291, 291, 294, 310, 317, 319, 319, 319, 342, 350, 350, 356, 398, 407, 409, 424, 426, 426, 427, 431, 467, 504, 529, 529, 533, 537, 545, 549, 549, 565, 594, 594, 594, 606, 691, 693, 729, 734, 802, 805], "ζ = 1/4*": [42, 47, 63, 72, 73, 78, 81, 84, 85, 88, 93, 100, 104, 104, 106, 107, 107, 112, 117, 123, 126, 130, 132, 134, 134, 145, 145, 149, 155, 158, 160, 165, 168, 176, 193, 195, 204, 217, 219, 222, 224, 238, 245, 256, 257, 265, 266, 271, 273, 278, 285, 298, 298, 308, 318, 319, 320, 329, 335, 348, 349, 361, 394, 398, 413, 417, 422, 423, 444, 447, 457, 470, 527, 531, 546, 549, 550, 558, 565, 573, 593, 593, 595, 602, 685, 687, 734, 737, 796, 797], "ζ = 1/2": [69, 70, 70, 72, 81, 83, 86, 86, 89, 89, 90, 93, 95, 99, 102, 104, 114, 119, 119, 126, 129, 132, 136, 137, 139, 145, 154, 157, 158, 169, 175, 188, 198, 206, 208, 211, 213, 219, 230, 238, 243, 245, 245, 254, 254, 259, 268, 271, 279, 288, 289, 293, 299, 299, 308, 317, 330, 333, 343, 346, 357, 367, 391, 400, 415, 416, 417, 420, 439, 442, 463, 465, 526, 527, 547, 548, 555, 558, 585, 592, 592, 593, 599, 606, 676, 679, 736, 744, 788, 790]}, "(ζ, ζ, 0)": {"ζ = 0": [0, 0, 0, 52, 52, 57, 57, 79, 81, 82, 91, 99, 102, 109, 109, 112, 112, 114, 115, 115, 119, 119, 131, 131, 131, 133, 133, 135, 149, 149, 155, 157, 158, 158, 158, 195, 195, 196, 199, 221, 221, 226, 233, 241, 247, 255, 269, 269, 285, 288, 291, 291, 294, 310, 317, 319, 319, 319, 342, 350, 350, 356, 398, 407, 409, 424, 426, 426, 427, 431, 467, 504, 529, 529, 533, 537, 545, 549, 549, 565, 594, 594, 594, 606, 691, 693, 729, 734, 802, 805], "ζ = 1/3*": [70, 70, 78, 80, 82, 82, 86, 86, 86, 88, 93, 93, 98, 98, 99, 102, 119, 119, 122, 122, 130, 135, 135, 143, 156, 160, 160, 168, 175, 175, 185, 190, 190, 197, 197, 198, 217, 229, 229, 233, 233, 247, 256, 256, 262, 267, 267, 267, 285, 285, 288, 301, 301, 308, 319, 319, 327, 329, 339, 339, 374, 376, 384, 384, 408, 408, 422, 422, 447, 447, 457, 457, 529, 531, 544, 544, 563, 563, 578, 578, 591, 597, 609, 609, 678, 678, 736, 744, 786, 786], "ζ = 1/2": [69, 70, 70, 72, 81, 83, 86, 86, 89, 89, 90, 93, 95, 99, 102, 104, 114, 119, 119, 126, 129, 132, 136, 137, 139, 145, 154, 157, 158, 169, 175, 188, 198, 206, 208, 211, 213, 219, 230, 238, 243, 245, 245, 254, 254, 259, 268, 271, 279, 288, 289, 293, 299, 299, 308, 317, 330, 333, 343, 346, 357, 367, 391, 400, 415, 416, 417, 420, 439, 442, 463, 465, 526, 527, 547, 548, 555, 558, 585, 592, 592, 593, 599, 606, 676, 679, 736, 744, 788, 790]}, "(0, 0, ζ)": {"ζ = 0": [0, 0, 0, 52, 52, 57, 57, 79, 79, 82, 94, 99, 102, 109, 109, 112, 114, 115, 115, 119, 119, 125, 131, 131, 131, 131, 133, 133, 135, 149, 149, 155, 157, 158, 158, 195, 195, 196, 199, 221, 221, 233, 235, 241, 255, 255, 269, 269, 288, 288, 291, 291, 310, 317, 319, 319, 319, 319, 350, 350, 356, 356, 398, 404, 417, 424, 426, 426, 427, 427, 497, 504, 529, 529, 533, 533, 545, 545, 549, 549, 594, 594, 594, 594, 684, 693, 729, 734, 805, 805], "ζ = 1/4*": [16, 16, 36, 43, 43, 65, 65, 77, 77, 83, 94, 94, 101, 107, 110, 110, 114, 114, 118, 121, 121, 127, 130, 130, 131, 131, 132, 133, 133, 141, 148, 148, 152, 152, 171, 195, 203, 203, 204, 220, 220, 230, 235, 241, 256, 256, 266, 266, 288, 288, 290, 290, 311, 316, 319, 319, 320, 320, 351, 351, 355, 355, 400, 404, 420, 424, 426, 426, 427, 427, 499, 504, 530, 530, 532, 532, 546, 546, 548, 548, 594, 594, 594, 594, 688, 694, 730, 734, 805, 805], "ζ = 1/2": [30, 30, 30, 30, 68, 68, 72, 72, 72, 72, 90, 90, 102, 102, 112, 112, 112, 112, 126, 126, 126, 126, 127, 127, 130, 130, 132, 132, 132, 132, 147, 147, 147, 147, 185, 185, 214, 214, 214, 214, 218, 218, 238, 238, 261, 261, 261, 261, 288, 288, 288, 288, 314, 314, 320, 320, 320, 320, 353, 353, 353, 353, 402, 402, 423, 423, 427, 427, 427, 427, 503, 503, 531, 531, 531, 531, 547, 547, 547, 547, 594, 594, 594, 594, 694, 694, 732, 732, 805, 805]}}, "density_of_states": {"bin_width_cm-1": 50, "percent_of_modes": [1, 13, 16, 9, 8, 11, 8, 4, 7, 2, 5, 7, 2, 2, 2, 2, 0]}, "mean_frequency_cm-1": 303, "mean_frequency_by_element_cm-1": {"Ba": 103, "Fe": 248, "W": 188, "O": 394}, "debye_temperature_of_the_mean_frequency_K": 581, "widest_gap_cm-1": 67, "branch_groups": [{"branches": 62, "range_cm-1": [0, 376], "kinetic_energy_percent": {"O": 45, "Ba": 29, "Fe": 18}}, {"branches": 10, "range_cm-1": [384, 504], "kinetic_energy_percent": {"O": 92}}, {"branches": 12, "range_cm-1": [526, 609], "kinetic_energy_percent": {"O": 95}}, {"branches": 2, "range_cm-1": [676, 694], "kinetic_energy_percent": {"O": 93}}, {"branches": 2, "range_cm-1": [729, 744], "kinetic_energy_percent": {"O": 94}}, {"branches": 2, "range_cm-1": [786, 805], "kinetic_energy_percent": {"O": 100}}], "zero_point_energy_meV_per_atom": 56.3, "vibrational_free_energy_meV_per_atom": {"50 K": 56, "100 K": 54, "200 K": 41, "298 K": 21, "600 K": -81, "1000 K": -272}, "vibrational_entropy_J_per_K_mol_atoms": {"50 K": 2.1, "100 K": 7.0, "200 K": 16.5, "298 K": 24.0, "600 K": 39.4, "1000 K": 51.7}, "isochoric_heat_capacity_J_per_K_mol_atoms": {"50 K": 4.5, "100 K": 10.2, "200 K": 17.0, "298 K": 20.3, "600 K": 23.5, "1000 K": 24.4}, "isochoric_specific_heat_at_298_K_J_per_g_K": 0.357, "mean_on_site_force_constant_N_per_m": {"Ba": 101, "Fe": 244, "W": 602, "O": 179}, "rms_displacement_along_one_axis_at_298_K_Å": {"Ba": 0.082, "Fe": 0.069, "W": 0.061, "O": 0.09}, "rms_displacement_along_one_axis_at_0_K_Å": {"Ba": 0.036, "Fe": 0.039, "W": 0.027, "O": 0.059}, "rms_displacement_by_axis_at_298_K_Å": {"Ba": {"c": 0.086, "perpendicular to c": 0.08}, "Fe": {"c": 0.066, "perpendicular to c": 0.071}, "W": {"c": 0.058, "perpendicular to c": 0.063}, "O": {"c": 0.091, "perpendicular to c": 0.089}}}, "ground_state": {"method": "r²SCAN+U", "program": "dft", "energy_above_hull_meV_per_atom": 0, "magnetic_order": "antiferromagnetic"}, "notes_on_the_results": {"notes": ["The optical frequencies at Γ are without the shift of the longitudinal modes, which takes none above the highest.", "The zone's boundary is listed only where a wave doubles the cell. The softest mode there has 50% of its kinetic energy on Ba, 22% on W, 15% on O and 13% on Fe, and moves the atoms mostly perpendicular to c.", "The forces are those of its calculated antiferromagnetic order at 0 K."]}, "run_times": {"this_property": ["r²SCAN+U single point, 91 runs (spin-polarised): from 27 s (30 atoms, 72 k-points) to 2.3 min (60 atoms, 36 k-points) on 16 vCPUs (AMD EPYC), summing to 2.1 h.", "PBEsol+U single point, 2 runs (30 atoms, spin-polarised): 27 s (32 k-points) and 50 s (147 k-points) on 4 vCPUs.", "PBEsol+U relaxation (30 atoms, 32 k-points, spin-polarised, 8 steps): 68 s on 4 vCPUs (Intel Xeon 6975P-C).", "PBEsol+U single point with band energies (30 atoms, 147 k-points, bands at 51 k-points, spin-polarised): 5 s on one H100 GPU.", "PBEsol+U single point with band energies (30 atoms, 147 k-points, bands at 4 k-points, spin-polarised): 1.9 min on 4 vCPUs (Intel Xeon Platinum 8375C).", "PBEsol+U DFPT permittivity and Born charges with their ground state (30 atoms, 50 k-points, further k-points of its own for the field's response, spin-polarised): 1.9 min on 16 vCPUs (AMD EPYC).", "phonopy, phonon spectrum and thermal properties from given force constants (30 atoms): 6 s on 4 vCPUs (AMD EPYC).", "phonopy, phonon density of states from given force constants (30 atoms): 3 s on 4 vCPUs (AMD EPYC).", "phonopy, phonon dispersion from given force constants (30 atoms): 1 s on 4 vCPUs (AMD EPYC).", "Together these used 35 vCPU-hours and 5 s of an H100."]}}